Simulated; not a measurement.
{"formula": "LiF", "space_group": "Fm-3m", "property": "the electronic and static permittivities, Born charges and optical vibrations at Γ", "method": {"name": "the dielectric response, starting from the crystal as relaxed in BLYP", "program": "our DFT code", "run_in": "BLYP", "as_run": ["Our DFT code calculated the response to a field and the vibrations at Γ by perturbation theory in BLYP, for the relaxed crystal."], "by_quantity": ["birefringence: BLYP, of the electrons alone, at long wavelengths; in size", "refractive index: BLYP, of the electrons alone, at long wavelengths"], "in_general": "Perturbation theory gives the electronic permittivity and, except in most magnets, the Born charges. Where it can't take the ground state's functional, another stands in. Harmonic vibrations give the ions' part. Against measurements, r²SCAN's electronic permittivity was typically 5% off (HSE06's 2%), at worst 31% high or 66% low, and the top frequency 3%. Across 120 crystals, r²SCAN's static permittivity was typically 4% off below 20, and 21% above. Our DFT code gives the electrons' response and force constants. A repeat uses VASP. Our own scripts take slopes where runs give only forces or Berry phases, impose symmetry and sum rules, find the modes, and apply Gonze and Lee's formulas."}, "notes": ["Our DFT code calculated the response to a field and the vibrations at Γ by perturbation theory in BLYP, for the relaxed crystal."], "values": {"electronic_permittivity": 2.02, "static_permittivity": 12.6, "refractive_index": 1.421, "birefringence": 0, "lowest_optical_vibration_at_Γ_in_cm⁻¹": 245, "highest_vibration_at_Γ_without_the_longitudinal_shift_in_cm⁻¹": 245, "highest_vibration_at_Γ_with_the_longitudinal_shift_in_cm⁻¹": 612}, "structure": {"cell": {"a": 4.083}, "sites": [["Li", "4a", 0, 0, 0], ["F", "4b", 0.5, 0.5, 0.5]], "relaxed_in": "BLYP", "starting_structure": "a measured one from the Crystallography Open Database"}, "notes_on_the_results": {"notes": ["Electronic permittivity ε∞, with the ions held: 2.02. Well below the gap and above the vibrations, the mean gives a refractive index of 1.421.", "Born charges in e, as means over directions: Li +1.06, F −1.06.", "Static permittivity, with the ions free and the cell held: 12.6. The ions' part comes from the vibration at 245 cm⁻¹, whose kinetic energy is 73% Li and 27% F.", "Optical vibrations at Γ, without the longitudinal shift, in cm⁻¹: 245* (×3). Those marked * are infrared-active. With the field that a long polar wave brings, the highest frequency in any direction is 612 cm⁻¹."]}, "run_times": {"this_calculation": ["Our DFT code, BLYP DFPT Γ-point phonons, permittivity and Born charges with their ground state (2 atoms, 8×8×8 k-mesh): 2 s on 4 vCPUs (Intel Xeon)."]}}